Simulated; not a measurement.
{"formula": "GaAl3N4", "space_group": "Pmn2_1", "property": "dielectric response", "method": {"name": "r²SCAN perturbation theory, at 0 K", "program": "dft", "known_error": "In our tests against measurements, in r²SCAN, electronic permittivities of main-group and closed-shell compounds were typically 4% too high (65 crystals), and static ones under 20 were 4% off (85, mostly measured at room temperature)."}, "notes": ["The indices and the reflectance, at normal incidence, hold well below the gap and above the vibrations, and the polarisability is by Clausius and Mossotti's relation. A single permittivity is a mean over directions, and the single index and the reflectance follow from the mean electronic permittivity. The principal indices are listed lowest first, and the birefringence is their spread.", "Tensors have x along a and y in the plane of a and b, and a Born tensor is that of the atom at its site's listed position, with a row for each direction of the field. An element's sites are numbered in the structure's order.", "The listed frequencies are harmonic, at Γ and transverse, with each degenerate set given once. Stability away from Γ wasn't calculated.", "The static permittivity is for a cell that keeps its shape, so it leaves out any part from a piezoelectric strain.", "The remaining notes are on the crystal's structure and ground state.", "The gap in r²SCAN is typically 20 to 30% too narrow, by our tests."], "caution": "Some of these results are doubtful; see the notes after them.", "values": {"static_permittivity": 8.57, "electronic_permittivity": 4.47, "ionic_permittivity": 4.09, "refractive_index": 2.11, "principal_refractive_indices": [2.1, 2.103, 2.142], "birefringence": 0.042, "reflectance_below_the_gap": 0.128, "electronic_polarisability_Å3_per_formula_unit": 10.9, "static_permittivity_tensor": [[8.16, 0, 0], [0, 8.15, 0], [0, 0, 9.39]], "electronic_permittivity_tensor": [[4.42, 0, 0], [0, 4.41, 0], [0, 0, 4.59]], "born_charges_e": [{"site": "Ga", "mean": 2.61, "tensor": [[2.56, 0, 0], [0, 2.53, 0.01], [0, 0.02, 2.74]]}, {"site": "Al1", "mean": 2.57, "tensor": [[2.61, 0, 0], [0, 2.44, 0.08], [0, -0.16, 2.66]]}, {"site": "Al2", "mean": 2.6, "tensor": [[2.51, 0.08, -0.13], [-0.17, 2.61, -0.04], [0.14, 0.09, 2.67]]}, {"site": "N1", "mean": -2.58, "tensor": [[-2.5, 0, 0], [0, -2.5, 0], [0, 0, -2.73]]}, {"site": "N2", "mean": -2.58, "tensor": [[-2.48, 0, 0], [0, -2.58, -0.04], [0, 0.02, -2.68]]}, {"site": "N3", "mean": -2.61, "tensor": [[-2.61, -0.07, -0.02], [0.04, -2.55, -0.02], [-0.01, 0.01, -2.67]]}], "infrared_active_frequencies_cm-1": [186, 200, 266, 277, 282, 290, 308, 323, 401, 409, 437, 451, 480, 484, 501, 515, 600, 606, 620, 623, 625, 639, 662, 667, 678, 678, 691, 693, 697, 705, 716, 725, 732, 747, 766], "permittivity_that_each_adds": [0.0, 0.0, 0.03, 0.0, 0.08, 0.04, 0.01, 0.0, 0.01, 0.0, 0.0, 0.02, 0.0, 0.0, 0.0, 0.0, 1.26, 0.01, 0.04, 0.5, 0.56, 0.06, 0.43, 0.0, 0.55, 0.09, 0.21, 0.01, 0.07, 0.05, 0.0, 0.0, 0.01, 0.0, 0.03], "other_optical_frequencies_cm-1": [173, 235, 299, 380, 408, 590, 659, 665, 699, 764], "highest_polar_longitudinal_frequency_cm-1": 888}, "structure": {"cell": {"a": 6.248, "b": 5.41, "c": 5.039}, "sites": [["Ga", "2a", 0, 0.1661, 0], ["Al", "2a", 0, 0.8314, 0.4996], ["Al", "4b", 0.2499, 0.3339, 0.4995], ["N", "2a", 0, 0.1651, 0.3899], ["N", "2a", 0, 0.8248, 0.876], ["N", "4b", 0.2444, 0.6631, 0.3758]], "relaxed_in": "r²SCAN", "starting_structure": "a calculated one from the Alexandria database"}, "ground_state": {"method": "r²SCAN", "program": "dft", "energy_above_hull_meV_per_atom": 2, "magnetic_order": "none"}, "notes_on_the_results": {"notes": ["The k-mesh may be coarse for the vibrations. It wasn't refined further, since a small error in their forces would change the static permittivity by under 4%.", "Of the 4.09 that the ions add to the mean permittivity, 1.26 comes from the vibration at 600 cm⁻¹ (kinetic energy 72% N and 27% Al), 0.56 from that at 625 cm⁻¹ (78% N and 20% Al) and 0.55 from that at 678 cm⁻¹ (73% N and 27% Al). The polar vibrations' mean frequency, weighted by what each adds and taken over inverse squares, is 593 cm⁻¹.", "The lowest optical vibration's kinetic energy is 74% Ga, 14% N and 13% Al, and the highest one's 82% N and 17% Al."]}, "run_times": {"this_property": ["r²SCAN DFPT Γ-point phonons, permittivity and Born charges with their ground state (16 atoms, 54 k-points, 54-point k-mesh for the density and further k-points of its own for the field's response): 25 s on 16 vCPUs (AMD EPYC)."]}}